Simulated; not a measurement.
{"formula": "ZnBeSe2", "space_group": "Pna2_1", "property": "Seebeck coefficient against doping and temperature", "of": {"carriers": "holes"}, "method": {"name": "Boltzmann equation at a constant relaxation time, on HSE06's bands with spin–orbit coupling, as our own script fitted them to its levels and r²SCAN's", "program": "The DFT code and BoltzTraP2 26.3.1", "known_error": "In our only tests with gaps over 1 eV in r²SCAN, on three oxides and TiCoSb, whose gaps reach 2.2 eV, it fell short of all 14 measured coefficients, typically by a third."}, "notes": ["BoltzTraP2 interpolated the bands from 153 k-points that symmetry leaves distinct, and misses further points near the edges by about 2 meV.", "Each mass is that of one parabolic band with as many holes and the same conductivity or Seebeck coefficient.", "The values without an axis are for grains of all orientations side by side.", "While one sign of carrier conducts, the coefficient depends on how the relaxation time changes with energy, and not on its length. The second set of values has scattering in proportion to the density of states, which in doped crystals missed measurements by more, nearly always falling short, and sometimes had the wrong sign.", "Doping only moves the Fermi level in the static crystal's bands, which is crude at 10²¹ per cm³. Phonon drag and polarons are left out, and whether the crystal can be so doped or so heated isn't calculated.", "The remaining notes are on the crystal's structure and ground state.", "The gap in r²SCAN is typically 20 to 30% too narrow, by our tests."], "values": {"net_doping_per_cm3": [1e+18, 1e+19, 1e+20, 1e+21], "seebeck_coefficient_microvolt_per_K": {"300 K": [442, 255, 121, 36], "600 K": [573, 378, 200, 72], "900 K": [642, 444, 255, 103]}, "seebeck_coefficient_with_scattering_by_density_of_states_microvolt_per_K": {"300 K": [351, 167, 63, 14], "600 K": [477, 284, 126, 30], "900 K": [552, 356, 177, 49]}, "seebeck_coefficient_by_axis_microvolt_per_K": {"a": {"300 K": [429, 243, 113, 35], "600 K": [561, 366, 192, 71], "900 K": [634, 437, 250, 104]}, "b": {"300 K": [432, 246, 117, 37], "600 K": [566, 371, 196, 69], "900 K": [636, 439, 251, 97]}, "c": {"300 K": [488, 299, 140, 37], "600 K": [601, 404, 215, 74], "900 K": [658, 460, 267, 110]}}, "conductivity_over_relaxation_time_1e18_per_ohm_m_s": {"300 K": [0.042, 0.4, 3.4, 29], "600 K": [0.035, 0.35, 3.3, 29], "900 K": [0.033, 0.32, 3.2, 28]}, "conductivity_over_relaxation_time_by_axis_1e18_per_ohm_m_s": {"a": {"300 K": [0.054, 0.51, 3.9, 31], "600 K": [0.041, 0.4, 3.7, 30], "900 K": [0.036, 0.36, 3.5, 29]}, "b": {"300 K": [0.047, 0.45, 3.6, 30], "600 K": [0.037, 0.37, 3.4, 29], "900 K": [0.034, 0.34, 3.3, 28]}, "c": {"300 K": [0.023, 0.24, 2.8, 27], "600 K": [0.027, 0.27, 2.8, 27], "900 K": [0.028, 0.28, 2.8, 26]}}, "fermi_level_below_the_valence_band_top_eV": {"300 K": [-0.06, 0.0, 0.09, 0.34], "600 K": [-0.2, -0.08, 0.06, 0.33], "900 K": [-0.36, -0.18, 0.01, 0.31]}, "conductivity_mass_in_electron_masses": {"300 K": [0.68, 0.71, 0.83, 0.96], "600 K": [0.8, 0.81, 0.85, 0.98], "900 K": [0.87, 0.87, 0.89, 1.0]}, "seebeck_mass_in_electron_masses": {"300 K": [0.67, 0.71, 0.99, 1.2], "600 K": [0.93, 0.94, 1.0, 1.2], "900 K": [1.1, 1.1, 1.1, 1.2]}, "highest_power_factor_over_relaxation_time_1e10_W_per_m_K2_s": {"300 K": 5.3, "600 K": 16, "900 K": 30}, "doping_at_that_power_factor_per_cm3": {"300 K": 2e+20, "600 K": 4e+20, "900 K": 7e+20}, "seebeck_coefficient_at_that_power_factor_microvolt_per_K": {"300 K": 96, "600 K": 119, "900 K": 122}, "with_a_coefficient_of_at_least_100_microvolt_per_K": {"highest_power_factor_over_relaxation_time_1e10_W_per_m_K2_s": {"300 K": 5.3}, "doping_at_that_power_factor_per_cm3": {"300 K": 2e+20}, "seebeck_coefficient_at_that_power_factor_microvolt_per_K": {"300 K": 102}}, "gap_of_these_bands_eV": 3.5}, "structure": {"cell": {"a": 6.584, "b": 7.651, "c": 6.283}, "sites": [["Zn", "4a", 0.0872, 0.1239, 0], ["Be", "4a", 0.0776, 0.6255, 0.0015], ["Se", "4a", 0.0683, 0.6108, 0.6435], ["Se", "4a", 0.0976, 0.1392, 0.6108]], "relaxed_in": "r²SCAN", "starting_structure": "a calculated one from the Alexandria database"}, "ground_state": {"method": "r²SCAN", "program": "dft", "energy_above_hull_meV_per_atom": 13, "magnetic_order": "none"}, "notes_on_the_results": {"notes": ["The bands are r²SCAN's, corrected by a fit to HSE06's own levels at 38 k-points. Near the edges the fit misses a point that is left out of it by about 2 meV, on average.", "The bands have a gap of 3.50 eV, against a gap of 3.04 eV in r²SCAN with spin–orbit coupling.", "Within 0.3 eV of their top, the valence bands have maxima at Γ (one valley) and at Γ (one valley, 0.08 eV lower).", "The highest power factor is sought among the dopings of 10¹⁷ to 10²¹ per cm³ that give the coefficient the carriers' own sign, and leave the Fermi level within 0.5 eV of the gap. At 300 K its coefficient is under 100 μV/K in size, so the carriers' own conduction of heat would leave a poor thermoelectric."]}, "run_times": {"this_property": ["r²SCAN+SOC single point with band energies, 8 runs (16 atoms, 36 k-points): from 17 s (bands at 4 k-points) to 52 s (bands at 56 k-points) on 16 vCPUs (AMD EPYC), summing to 4.7 min.", "Gaussian-process model of a hybrid's correction to the bands, 3 runs: 1 to 2 s each on 4 vCPUs (AMD EPYC), summing to 5 s.", "HSE06+SOC single point with band energies, 5 runs (16 atoms, 3×3×3 k-mesh, bands at 6 k-points, light settings): 98 s to 2.2 min each on 32 vCPUs (AMD EPYC), summing to 10 min.", "BoltzTraP2, band interpolation and Boltzmann transport (16 atoms, 22 bands, 153 irreducible k-points): 12 s on 4 vCPUs (AMD EPYC).", "BoltzTraP2, band interpolation and search for valleys (16 atoms, 22 bands, 153 irreducible k-points): 6 s on 4 vCPUs (AMD EPYC).", "Together these used 6.6 vCPU-hours."]}}